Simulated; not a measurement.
{"formula": "NbIr", "space_group": "P4/mmm", "property": "shifts of the vibrations at Γ with pressure", "method": {"name": "harmonic modes at Γ, from force constants by perturbation theory in r²SCAN, in cells with 2% less and more volume, with the shape and atoms relaxed", "program": "The DFT code, with our own scripts for the modes and their slopes", "known_error": "In our only test on a metal, Sb, the slope was nearly twice the measured one, while in 14 insulators without moments, half of 62 measured slopes, all under 10 cm⁻¹ per GPa, were met within 0.4."}, "notes": ["A Grüneisen parameter is −d ln ν/d ln V, and a slope is that times the frequency over the bulk modulus, both at zero pressure and 0 K.", "In our tests, two codes' Grüneisen parameters differed by up to 0.15 for lines above 170 cm⁻¹, and mostly by up to 0.4 for those from 90 to 150, and none under 90 was compared. For a line near 90 cm⁻¹ that pressure softens fast, they were −5.9 and −4.4.", "The k-points can move a metal's low modes far: in our tests a denser mesh raised one by half in one metal, and made a large imaginary one real in another.", "Wavevectors q are in the reciprocal axes of the conventional cell.", "The values leave out spin–orbit coupling."], "caution": "Some of these results are doubtful; see the notes after them.", "structure": {"cell": {"a": 2.861, "c": 3.869}, "sites": [["Nb", "1a", 0, 0, 0], ["Ir", "1d", 0.5, 0.5, 0.5]], "relaxed_in": "r²SCAN", "starting_structure": "a measured one from the Crystallography Open Database"}, "values": {"highest_mode_slope_cm-1_per_GPa": 2.1, "highest_mode_gruneisen_parameter": 2.75, "least_gruneisen_parameter_of_modes_from_50_cm-1": 2.75, "modes": [{"frequency_cm-1": 148, "symmetry": "Eu", "allowed_in": "infrared", "gruneisen_parameter": 2.9, "slope_cm-1_per_GPa": 1.5, "kinetic_energy_and_motion": "Nb 67%, Ir 33%"}, {"frequency_cm-1": 207, "symmetry": "A2u", "allowed_in": "infrared", "gruneisen_parameter": 2.75, "slope_cm-1_per_GPa": 2.1, "kinetic_energy_and_motion": "Nb 67%, Ir 33%"}], "bulk_modulus_GPa": 274, "percent_change_of_axes_for_1_percent_of_volume": {"a": 0.37, "c": 0.26}}, "measured": ["Measured: bulk modulus 301 GPa (CuAu type)."], "ground_state": {"method": "r²SCAN", "program": "dft", "energy_above_hull_meV_per_atom": 0, "magnetic_order": "none"}, "notes_on_the_results": {"notes": ["If it's really a metal, free electrons largely hide the infrared lines.", "Its harmonic spectrum, by frozen waves, has a mode of 46i cm⁻¹ at q = (1/4, 1/4, 1/2), so the crystal may distort at 0 K, and all of this is for the undistorted structure."]}, "run_times": {"this_property": ["r²SCAN relaxation in a fixed cell, 5 runs (2 atoms, 6,760 k-points, 1 step): 7 to 12 s each on 4 vCPUs, summing to 44 s.", "r²SCAN DFPT Γ-point phonons with their ground state, 3 runs (2 atoms, 6,144 k-points): 36 to 63 s each on 16 vCPUs, summing to 2.6 min.", "Together these used 45 vCPU-minutes."]}}